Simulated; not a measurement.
{"formula": "Zr4NbFe5", "space_group": "P4/mmm", "property": "relaxed structure and formation energy", "method": {"name": "r²SCAN", "program": "dft", "known_error": "On magnetic metals in our tests, it missed measured formation enthalpies by 0.08 eV per atom and volumes by 2% on average. Its competing phases and elements may have used any of our builds. Put on one zero, their energies agreed within 0.13 meV per atom in nine of ten, but about one magnetic run in fifty ended in another state."}, "notes": ["A learned potential took the relaxation's first steps, and DFT finished it. No distortion of lower symmetry was looked for, except any that an order of spins or orbitals brings, so the crystal may be unstable against one.", "The hull is built from a list of measured and predicted phases of these elements, in the same method. Most of those were relaxed by a learned potential and then loosely by DFT, which in a few left the potential's cell as it was.", "In our tests the cohesive energies of 22 transition metals missed by 0.4 eV per atom on average, and a compound carries its elements' errors in proportion.", "The states at the Fermi level are averaged over about 0.1 eV.", "A label such as Zr1 counts that element's sites, in the structure's order.", "The formation energy is relative to ω-Zr (lower in r²SCAN than its usual form), bcc Nb and ferromagnetic bcc Fe.", "Our list of phases has no other structure of this formula, so none was compared.", "r²SCAN puts the magnetic metals Cr, Fe and Co too low in energy beside many of their compounds, so one that has been made can seem unstable, most of all where that element is among its competing phases. In our tests, the formation energies of CoSb, Co₂P, Zr₂Co, HfCo₂, FeGe, FeSi and Cr₃Si lay about 0.1 to 0.2 eV per atom above measured ones, but those of Pt's alloys with Cr or Fe (CrPt₃, FePt, FePt₃ and Fe₃Pt) lay about as far below.", "r²SCAN can give a metal moments that are too large, or that the real one lacks, and can choose the wrong order."], "caution": "Some of these results are doubtful; see the notes after them.", "values": {"formation_energy_eV_per_atom": -0.012, "energy_above_hull_meV_per_atom": 138, "cohesive_energy_eV_per_atom": 5.26, "band_gap_eV": 0.0, "states_at_fermi_level_per_eV_per_atom": 0.52, "unenhanced_sommerfeld_coefficient_mJ_per_K2_per_mol_of_atoms": 1.24, "density_g_per_cm3": 7.74, "volume_Å3_per_atom": 15.81, "magnetic_order": "antiferromagnetic", "kind_of_order_is_decided_in_this_method": true, "net_moment_μB_per_formula_unit": 0.0, "dimensions_of_bonding": 3, "is_polar": false, "nearest_neighbours_Å": {"Nb–Fe": 2.66, "Zr–Fe": 2.73}, "neighbours": {"Zr1": "8 Fe (4 at 2.73 and 4 at 2.80 Å), 5 Zr (4 at 3.15 and 1 at 3.21 Å) and 1 Nb at 3.16 Å", "Zr2": "8 Fe (4 at 2.75 and 4 at 2.76 Å) and 6 Zr (4 at 3.15, 1 at 3.21 and 1 at 3.22 Å)", "Nb": "8 Fe at 2.66 Å, 4 Nb at 3.15 Å and 2 Zr at 3.16 Å", "Fe1": "8 Zr at 2.75 Å and 6 Fe (4 at 3.15 and 2 at 3.23 Å)", "Fe2": "4 Nb at 2.66 Å, 4 Zr at 2.80 Å and 5 Fe (1 at 2.93 and 4 at 3.15 Å)", "Fe3": "8 Zr (4 at 2.73 and 4 at 2.76 Å) and 6 Fe (4 at 3.15, 1 at 3.23 and 1 at 3.29 Å)"}, "lowest_mixture_of_other_formulas": [{"formula": "ZrFe2", "space_group": "Fd-3m", "share_of_atoms": 0.75, "formation_energy_eV_per_atom": -0.199, "structure_is_from": "the Materials Project"}, {"formula": "Zr", "share_of_atoms": 0.15}, {"formula": "Nb", "share_of_atoms": 0.1}], "energy_above_that_mixture_meV_per_atom": 138}, "structure": {"cell": {"a": 3.147, "c": 15.964}, "sites": [["Zr", "2g", 0, 0, 0.1982], ["Zr", "2g", 0, 0, 0.3993], ["Nb", "1a", 0, 0, 0], ["Fe", "1d", 0.5, 0.5, 0.5], ["Fe", "2h", 0.5, 0.5, 0.0916], ["Fe", "2h", 0.5, 0.5, 0.2975]], "relaxed_in": "r²SCAN", "before_relaxation": {"source": "a guess, made by putting other elements into a known structure and scaling its cell", "space_group": "P4/mmm", "cell": {"a": 3.136, "c": 15.63}, "sites": [["Zr", "2g", 0, 0, 0.1981], ["Zr", "2g", 0, 0, 0.3992], ["Nb", "1a", 0, 0, 0], ["Fe", "1d", 0.5, 0.5, 0.5], ["Fe", "2h", 0.5, 0.5, 0.0958], ["Fe", "2h", 0.5, 0.5, 0.2982]]}}, "notes_on_the_results": {"notes": ["In its magnetic order, a distortion strains the crystal by up to 1.0%, which is averaged out in the structure that is given."]}, "run_times": {"relaxation_and_ground_state": ["The learned potential PET-OMat, first guess at the structure, which DFT may not use (10 atoms): 14 s on 4 vCPUs (AMD EPYC).", "r²SCAN single point, 2 runs (10 atoms, spin-polarised): 29 s (50 k-points) and 55 s (288 k-points, light settings) on 4 vCPUs (AMD EPYC).", "r²SCAN relaxation, 6 runs (spin-polarised): from 24 s (10 atoms, 288 k-points, 6 steps) to 45 s (20 atoms, 120 k-points, 6 steps) on 16 vCPUs (AMD EPYC), summing to 3.6 min.", "r²SCAN single point, 24 runs (10 atoms): from 11 s (288 k-points, light settings) to 76 s (512 k-points, spin-polarised) on 4 vCPUs (AMD EPYC), summing to 13 min.", "r²SCAN single point, 21 runs (20 atoms, spin-polarised): from 17 s to 52 s (both of those: 144 k-points, light settings) on 16 vCPUs, summing to 11 min.", "r²SCAN single point with band energies (20 atoms, 256 k-points, bands at 158 k-points, spin-polarised): 89 s on 16 vCPUs (AMD EPYC).", "Together these used 5.4 vCPU-hours."]}}